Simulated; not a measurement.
{"formula": "Sr3V2O8", "space_group": "R-3m", "property": "Pockels effect", "method": {"name": "the symmetry of the structure as r²SCAN relaxed it, within 0.03 Å", "program": "dft", "known_error": "It is exact for that structure, but the relaxation can lose a weak distortion, and can't find one that the starting structure's symmetry forbids."}, "notes": ["The remaining notes are on the crystal's structure and ground state.", "In our tests on thirteen oxides of pentavalent V, the gap in r²SCAN was from 13% narrower than the measured one to 30% wider, and more often wider."], "values": {"largest_r_pm_per_V": 0.0, "largest_n3r_pm_per_V": 0.0, "largest_n3r_over_the_permittivity_along_the_field_pm_per_V": 0.0}, "structure": {"cell": {"a": 5.609, "c": 20.119}, "sites": [["Sr", "3a", 0, 0, 0], ["Sr", "6c", 0, 0, 0.202], ["V", "6c", 0, 0, 0.4061], ["O", "6c", 0, 0, 0.3219], ["O", "18h", 0.1659, 0.8341, 0.5652]], "relaxed_in": "r²SCAN", "starting_structure": "a calculated one from the Open Quantum Materials Database"}, "ground_state": {"method": "r²SCAN", "program": "dft", "energy_above_hull_meV_per_atom": 0, "magnetic_order": "none"}, "notes_on_the_results": {"notes": ["It is zero, since the crystal has an inversion centre.", "The remaining notes are on the crystal's structure and ground state.", "The crystal's relaxation began in space group C2 with 13 atoms in the primitive cell, and ended within 0.03 Å of the higher symmetry of space group R-3m."]}}